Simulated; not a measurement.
{"formula": "BaPuS3", "space_group": "Pnma", "property": "electric field gradients and quadrupole couplings", "method": {"name": "r²SCAN+rVV10", "program": "dft", "known_error": "In our tests on 74 crystals, none a known magnet or with a U, 83 quadrupole couplings lay typically 10% from the measured ones, but small ones can be far off, and in four salts with nearly degenerate d orbitals Fe's Mössbauer splittings were mostly 1.6 to 3 times too large."}, "notes": ["The gradients are for atoms at rest. Vzz is the tensor's principal value of largest size. A coupling is the size of eQVzz/h, for the isotope's tabulated quadrupole moment Q (Stone, IAEA, INDC(NDS)-0833, 2021). A site's number counts its element's sites in the structure's order.", "Spin–orbit coupling is left out, which can move the gradients at and beside Pu. In our tests it moved some heavy elements' by next to nothing, and Bi's in Bi₂Se₃ by over half.", "The gradients are those of the magnetic state, whose order, uneven filling of the orbitals or slight distortion can give a site a gradient or an asymmetry that the structure's symmetry forbids. Where it makes a site's atoms differ, the largest is given. An NQR line leaves out the hyperfine field of that order, which would split it.", "The remaining notes are on the crystal's structure and ground state.", "A partly filled 5f shell has several states in r²SCAN, and a calculation can end in one that is up to 0.1 eV per atom above the lowest, with another gap and another ranking of the magnetic orders.", "r²SCAN puts the filled 5f levels of plutonium too high and the empty ones too low, so the real gap may be much wider than r²SCAN's.", "r²SCAN+rVV10 can choose the wrong magnetic order, or give one to a crystal that really has none."], "caution": "The crystal's structure or ground state is in some doubt; see the notes after the results.", "values": {"sites": {"Ba": {"Vzz_1e21_V_per_m2": -4.2, "asymmetry": 0.47, "isotope": "137Ba", "quadrupole_coupling_size_MHz": 24.0, "highest_NQR_line_MHz": 12.4}, "Pu": {"Vzz_1e21_V_per_m2": null}, "S1": {"Vzz_1e21_V_per_m2": -0.82, "asymmetry": 0.17, "Vzz_axis": "at 77° to its shortest bond (to Pu)", "isotope": "33S", "quadrupole_coupling_size_MHz": 1.38, "highest_NQR_line_MHz": 0.691}, "S2": {"Vzz_1e21_V_per_m2": 1.71, "asymmetry": 0.45, "Vzz_axis": "at 61° to its shortest bond (to Pu)", "isotope": "33S", "quadrupole_coupling_size_MHz": 2.88, "highest_NQR_line_MHz": 1.49}}}, "structure": {"cell": {"a": 7.494, "b": 10.299, "c": 7.119}, "sites": [["Ba", "4c", 0.0629, 0.25, 0.4827], ["Pu", "4a", 0, 0, 0], ["S", "4c", 0.476, 0.25, 0.5851], ["S", "8d", 0.2013, 0.5435, 0.699]], "relaxed_in": "r²SCAN+rVV10", "starting_structure": "a calculated one from the Alexandria database"}, "ground_state": {"method": "r²SCAN+rVV10", "program": "dft", "energy_above_hull_meV_per_atom": 0, "magnetic_order": "ferromagnetic"}, "notes_on_the_results": {"notes": ["In 10²¹ V/m², Vzz comes out as −15.6 (asymmetry 0.28) at Pu. That isn't given as a value, since the f shell may be partly filled, and this calculation can't be relied on for which of its orbitals are filled.", "By Löwdin's projections, S1's p orbital along the axis of Vzz holds 1.57 electrons, and the two across it 1.51 each on average; S2's p orbital along the axis of Vzz holds 1.51 electrons, and the two across it 1.54 each on average. These counts move charge from anions to cations, so they compare only between sites with like neighbours, and to about 0.03 electron. In our tests an imbalance of under 0.2 electron followed the gradient poorly.", "The remaining notes are on the crystal's structure and ground state.", "The ground state's moments on plutonium are the spins alone, without the orbital moments that spin–orbit coupling brings. The real moments on plutonium, and their order, may be quite different, or they may vanish."]}, "run_times": {"this_property": ["r²SCAN+rVV10 single point with electric field gradients (20 atoms, 128 k-points, spin-polarised): 3.6 min on 16 vCPUs (Intel Xeon).", "r²SCAN+rVV10 single point (20 atoms, 128 k-points, spin-polarised): 3.6 min on 16 vCPUs (Intel Xeon).", "Together these used 1.9 vCPU-hours."]}}